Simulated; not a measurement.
{"material": "amorphous Si₂N₂O", "defect": "Nb in place of Si", "method": "These results are calculated by density functional theory, in the hybrid HSE06 unless a key names another functional. The film is modelled by 6 periodic cells, with no surface, which were chosen from 32 for a low energy, a wide gap and few dangling bonds. First the learned potential PET-MAD-S 1.6 quenched 1 from the melt at about 60 K/ps, with springs to keep hot anions from pairing; learned NEP potentials quenched 5 from the melt at about 4 K/ps and a chosen density, with springs against gas molecules, and the learned PET-MAD-S 1.6 annealed those. r²SCAN then aged each by keeping whichever of over 100 local disturbances lowered it, and r²SCAN+rVV10 relaxed it to zero stress. Plain r²SCAN then relaxed its atoms once more. Each site is a random Si atom of a cell. The film only relaxes about the defect, and isn't melted or annealed with it, so an impurity that was there during growth may be bonded otherwise. Our plane-wave PAW DFT code relaxed each charge at fixed volume and spin, first in r²SCAN (500 eV) from distorted starts and from the neighbouring charges' structures, and then in HSE06 (450 eV) from the best of those, at the k-point (¼, ¼, ¼), with Γ too for the band edges. Spin–orbit coupling and zero-point motion are left out. Charged cells have Kumagai and Oba's correction, and vertical levels that of Gake et al., both in our own code, with the film's dielectric constants from perturbation theory in r²SCAN, at Γ in one to three of its cells.", "known_error": "In our tests, mostly on vacancies, H and main-group guests in oxides and nitrides, a site's thermodynamic level in HSE06 moved by 0.05 eV in VASP at the same structures (root mean square), by 0.2 in a cell four times as large, and by 0.2 with 60% more starts, which moved a mean of six sites by 0.1. Most hardly moved, and a few by 1 eV or more. Those starts moved HSE06's vertical levels by 0.4 eV, and formation energies in both HSE06 and r²SCAN by 0.2, apart from two sites in Si₃N₄. Where we compared them, HSE06's gaps of such cells lay from about 1.5 eV under measured ones (SiO₂ and AlN) to about 1 over (Nb₂O₅), so whether a level near an edge is in a real film's gap isn't settled.", "check_against_measurements": "We found no measured level of an identified defect in an amorphous nitride. In HSE06, eleven vertical levels in amorphous oxides were 0.9 eV from measured absorption, photoemission and detrapping energies (root mean square), which misses our bar of 0.6, though an absorption also has the attraction that these leave out. The error in a change was 1.2 eV, against 2.1 for predicting none. HSE06's thermodynamic levels in two silicate glasses failed against redox potentials in melts: under 80% of pairs were in order, and changes were worse than predicting none. A melt compensates each charge and these cells don't, and the errors follow the defect's charge, by about 1 eV for each unit.", "definitions": "A level is the Fermi level at which two relaxed charges are equal in energy, whatever barrier lies between them. A vertical level keeps the atoms of its first charge, and has no attraction between electron and hole. Each method's edges are its own highest filled and lowest empty levels of the same cell with nothing added. They can be tail states, and they and the film's own traps can lie on the miscoordinated atoms that a fast quench leaves. U is the level at which a charge gains an electron less that at which it loses one. It is given only at sites where every carrier is on or beside the defect, and the spin on the Nb changes in both steps with no bond between anions made or broken, so its mean needn't be the difference of the mean levels. A carrier counts as spread if under about half of it lies in a sphere of 15 atoms' volume. So small a cell can't hold a shallow, hydrogen-like state. A state with no unpaired electron is spin-restricted. Each method has its own state of each charge, which is the lowest that it found, except that one with a spread carrier has to be 0.7 eV lower to count, and one with a carrier trapped elsewhere 0.5 eV. Charges that weren't tried can be lower, as the film itself can trap further carriers. A bond is any contact within 0.45 Å of the covalent radii's sum that no third atom bridges at over 80°. Formation energies have the Fermi level at the method's own valence edge, and exchange atoms with bcc Nb and Si. They leave out what the glass itself gained, where undoing the defect shows a gain. If the Nb held all the change, its formal valence would be the charge plus 4. An atom's spin or share is that in its Voronoi cell.", "charges_tried": ["+1", "0", "−1"], "site": "2 of 6", "place_angstrom": [7.44, 2.35, 6.53], "bonds_of_the_Si_that_was_there_in_r2scan": "N at 1.72, N at 1.72, N at 1.76, N at 1.81 Å", "the_host_cells_atoms_by_number_of_bonds_in_r2scan": {"N": {"3": 44}, "O": {"2": 21, "3": 1}, "Si": {"4": 43, "5": 1}}, "structure_before_relaxing_made_from_the_r2scan_host": {"lattice_angstrom": [[11.263, -0.016, 0.034], [-0.017, 10.903, 0.056], [0.034, 0.056, 10.665]], "positions_angstrom": {"N1": [6.02, 0.72, 3.54], "N2": [8.65, 7.94, 7.77], "N3": [4.71, 7.51, 4.01], "N4": [7.74, 3.04, 8.18], "N5": [6.32, 3.41, 5.76], "N6": [2.37, 7.29, 5.45], "N7": [6.5, 10.7, 0.97], "N8": [9.62, 5.68, 1.91], "N9": [10.69, 3.6, 8.2], "N10": [6.73, 6.62, 5.93], "N11": [1.25, 10.53, 1.09], "N12": [2.36, 8.03, 0.31], "N13": [1.79, 3.39, 8.07], "N14": [4.74, 6.95, 9.86], "N15": [2.64, 7.97, 8.29], "N16": [6.69, 5.69, 8.48], "N17": [4.61, 8.49, 6.54], "N18": [7.08, 6.24, 0.83], "N19": [3.99, 10.61, 2.2], "N20": [11.16, 1.14, 9.6], "N21": [6.16, 3.87, 10.51], "N22": [10.05, 3.63, 3.53], "N23": [0.13, 8.1, 6.72], "N24": [7.45, 0.67, 6.04], "N25": [9.88, 1.01, 4.5], "N26": [3.45, 3.3, 0.99], "N27": [0.91, 2.76, 0.24], "N28": [10.05, 10.53, 7.37], "N29": [9.3, 9.41, 5.38], "N30": [0.41, 9.38, 9.29], "N31": [7.08, 8.58, 10.02], "N32": [9.05, 10.04, 9.87], "N33": [0.37, 3.45, 5.36], "N34": [3.88, 5.75, 7.33], "N35": [4.93, 4.99, 4.56], "N36": [2.87, 6.47, 2.73], "N37": [0.07, 6.18, 4.13], "N38": [4.34, 9.75, 10.13], "N39": [4.14, 2.52, 3.79], "N40": [4.3, 4.11, 8.98], "N41": [4.5, 10.82, 5.25], "N42": [9.05, 2.83, 6.14], "N43": [6.81, 9.15, 4.66], "N44": [0.33, 7.7, 1.61], "O45": [0.87, 5.58, 6.73], "O46": [2.13, 9.99, 6.81], "O47": [8.67, 4.71, 10.08], "O48": [5.34, 8.25, 1.4], "O49": [2.15, 9.01, 3.32], "O50": [10.62, 1.09, 1.84], "O51": [9.45, 7.24, 10.31], "O52": [1.65, 5.37, 0.57], "O53": [4.24, 11.06, 7.78], "O54": [6.55, 0.19, 8.98], "O55": [9.15, 7.69, 3.39], "O56": [7.66, 3.94, 2.01], "O57": [3.64, 3.22, 6.32], "O58": [5.13, 4.85, 2.14], "O59": [8.9, 5.35, 7.1], "O60": [8.79, 10.11, 2.89], "O61": [8.21, 1.54, 2.19], "O62": [2.38, 0.68, 3.57], "O63": [4.5, 1.57, 9.88], "O64": [5.68, 2.27, 1.63], "O65": [7.86, 5.13, 4.17], "O66": [1.39, 3.97, 2.74], "Si67": [9.17, 3.78, 7.54], "Si68": [4.98, 9.83, 1.1], "Si69": [5.76, 7.96, 5.31], "Si70": [3.78, 10.08, 6.59], "Si71": [7.27, 4.25, 9.29], "Si72": [7.35, 10.28, 10.2], "Si73": [10.47, 6.95, 2.75], "Si74": [2.31, 10.43, 2.49], "Si75": [4.16, 0.69, 3.67], "Si76": [3.55, 8.22, 9.74], "Si77": [7.74, 6.49, 7.34], "Si78": [1.84, 6.79, 1.35], "Si79": [8.65, 8.37, 9.45], "Si80": [8.77, 5.95, 0.44], "Si81": [2.97, 7.76, 3.92], "Si82": [6.52, 4.7, 1.21], "Si83": [4.6, 3.12, 10.29], "Si84": [6.26, 10.78, 5.0], "Si85": [4.7, 3.4, 5.12], "Si86": [1.82, 3.86, 1.15], "Si87": [3.39, 7.29, 6.86], "Si88": [8.44, 8.99, 4.02], "Si89": [8.8, 4.58, 2.96], "Si90": [10.44, 10.63, 9.03], "Si91": [3.3, 4.08, 7.65], "Si92": [0.54, 2.77, 9.19], "Si93": [6.69, 1.04, 2.08], "Si94": [9.17, 0.13, 5.87], "Si95": [4.92, 0.19, 9.16], "Si96": [4.42, 5.98, 3.3], "Si97": [4.96, 5.7, 8.7], "Si98": [6.57, 5.06, 5.15], "Si99": [0.39, 1.11, 0.57], "Si100": [9.43, 0.71, 2.86], "Si101": [6.05, 7.44, 0.16], "Si102": [0.29, 4.42, 3.88], "Si103": [0.62, 4.0, 6.96], "Si104": [0.92, 8.96, 0.34], "Si105": [0.73, 6.83, 5.68], "Si106": [1.29, 8.92, 7.8], "Si107": [9.85, 8.82, 6.84], "Si108": [4.48, 3.11, 2.29], "Si109": [10.15, 2.64, 4.91], "Nb110": [7.44, 2.35, 6.53]}}, "gap_in_hse06_ev": 4.63, "gap_in_r2scan_ev": 3.67, "levels": [{"charges": "+1/0", "above_valence_edge_in_hse06_ev": 1.96, "below_conduction_edge_in_hse06_ev": 2.67, "above_valence_edge_in_r2scan_ev": 1.45}, {"charges": "0/−1", "above_valence_edge_in_hse06_ev": 3.58, "below_conduction_edge_in_hse06_ev": 1.04, "above_valence_edge_in_r2scan_ev": 2.95}], "vertical_levels": [{"from_charge": "+1", "to_charge": "0", "above_valence_edge_in_hse06_ev": 2.67, "below_conduction_edge_in_hse06_ev": 1.96}, {"from_charge": "0", "to_charge": "+1", "above_valence_edge_in_hse06_ev": 1.25, "below_conduction_edge_in_hse06_ev": 3.38}, {"from_charge": "0", "to_charge": "−1", "above_valence_edge_in_hse06_ev": 4.44, "below_conduction_edge_in_hse06_ev": 0.18}, {"from_charge": "−1", "to_charge": "0", "above_valence_edge_in_hse06_ev": 2.76, "below_conduction_edge_in_hse06_ev": 1.87}], "u_by_charge_in_hse06_ev": {"0": 1.63}, "states_in_hse06": [{"charge": "+1", "unpaired_electrons": 0, "lowest_of_the_charges_tried_at_fermi_levels": "below 1.96 eV", "formation_energy_in_r2scan_ev": -0.2, "correction_included_in_hse06_ev": 0.43, "bonds_of_the_added_Nb": "N at 1.91, N at 1.93, N at 1.94, N at 2.00 Å", "unpaired_electrons_tried_in_either_method": [0], "starts": {"HSE06": 1, "r²SCAN": 6}, "largest_force_ev_per_angstrom": 0.021, "relaxed_positions_of_atoms_that_moved_over_0.15_angstrom": {"N4": [7.82, 3.08, 8.45], "N5": [6.2, 3.43, 5.86], "N24": [7.51, 0.42, 5.92], "N29": [9.37, 9.27, 5.34], "N42": [8.93, 2.73, 6.24], "Si71": [7.31, 4.37, 9.42], "Si84": [6.27, 10.66, 4.86], "Si94": [9.24, -0.01, 5.8], "Nb110": [7.2, 2.11, 6.82]}}, {"charge": "0", "unpaired_electrons": 1, "carriers": "on or beside the defect", "lowest_of_the_charges_tried_at_fermi_levels": "above 1.96 eV and below 3.58 eV", "formation_energy_in_r2scan_ev": 1.25, "bonds_of_the_added_Nb": "N at 1.94, N at 2.00, N at 2.00, N at 2.06 Å", "atoms_with_most_spin": [{"atom": "Nb110", "spin": 0.81}], "unpaired_electrons_tried_in_either_method": [1], "starts": {"HSE06": 1, "r²SCAN": 10}, "largest_force_ev_per_angstrom": 0.011, "relaxed_positions_of_atoms_that_moved_over_0.15_angstrom": {"N4": [7.82, 3.08, 8.47], "N5": [6.21, 3.49, 5.82], "N24": [7.5, 0.31, 5.95], "N29": [9.38, 9.27, 5.33], "N42": [8.97, 2.69, 6.26], "N43": [6.83, 9.02, 4.53], "O47": [8.69, 4.82, 10.19], "Si71": [7.32, 4.34, 9.42], "Si84": [6.29, 10.64, 4.88], "Si94": [9.21, 0.0, 5.8], "Nb110": [7.14, 2.09, 6.79]}}, {"charge": "−1", "unpaired_electrons": 2, "carriers": "on or beside the defect", "lowest_of_the_charges_tried_at_fermi_levels": "above 3.58 eV", "formation_energy_in_r2scan_ev": 4.2, "correction_included_in_hse06_ev": 0.11, "bonds_of_the_added_Nb": "N at 2.03, N at 2.04, N at 2.11, N at 2.16, O at 2.67 Å", "atoms_with_most_spin": [{"atom": "Nb110", "spin": 1.55}], "unpaired_electrons_tried_in_either_method": [0, 2], "starts": {"HSE06": 1, "r²SCAN": 14}, "largest_force_ev_per_angstrom": 0.017, "relaxed_positions_of_atoms_that_moved_over_0.15_angstrom": {"N4": [7.83, 3.04, 8.56], "N21": [6.11, 4.02, 10.57], "N22": [9.94, 3.64, 3.64], "N24": [7.47, 0.25, 5.94], "N42": [9.01, 2.55, 6.31], "N43": [6.83, 8.99, 4.5], "O47": [8.7, 4.85, 10.22], "O51": [9.44, 7.36, 10.42], "O59": [8.82, 5.2, 7.06], "Si67": [9.09, 3.63, 7.6], "Si71": [7.33, 4.34, 9.44], "Si80": [8.78, 6.06, 0.55], "Si84": [6.29, 10.62, 4.88], "Si109": [10.05, 2.59, 5.02], "Nb110": [7.02, 1.98, 6.93]}}]}